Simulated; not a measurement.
{"formula": "PuCl3", "space_group": "P6_3/m", "property": "electric field gradients and quadrupole couplings", "method": {"name": "r²SCAN+U (U = 1 eV on Pu)", "program": "dft", "known_error": "In our tests on 74 crystals, none a known magnet or with a U, 83 quadrupole couplings lay typically 10% from the measured ones, but small ones can be far off, and in four salts with nearly degenerate d orbitals Fe's Mössbauer splittings were mostly 1.6 to 3 times too large."}, "notes": ["The gradients are for atoms at rest. Vzz is the tensor's principal value of largest size. A coupling is the size of eQVzz/h, for the isotope's tabulated quadrupole moment Q (Stone, IAEA, INDC(NDS)-0833, 2021).", "Spin–orbit coupling is left out, which can move the gradients at and beside Pu. In our tests it moved some heavy elements' by next to nothing, and Bi's in Bi₂Se₃ by over half.", "The remaining notes are on the crystal's structure and ground state.", "r²SCAN+U can choose the wrong magnetic order, or give one to a crystal that really has none."], "caution": "The crystal's structure or ground state is in some doubt; see the notes after the results.", "structure": {"cell": {"a": 7.423, "c": 4.292}, "sites": [["Pu", "2c", "1/3", "2/3", 0.25], ["Cl", "6h", 0.3894, 0.0853, 0.25]], "relaxed_in": "r²SCAN+U (U = 1 eV on Pu)", "starting_structure": "a measured one from the Crystallography Open Database"}, "values": {"sites": {"Pu": {"Vzz_1e21_V_per_m2": null}, "Cl": {"Vzz_1e21_V_per_m2": -5.16, "asymmetry": 0.56, "Vzz_axis": "at right angles to c", "isotope": "35Cl", "quadrupole_coupling_size_MHz": 10.2, "highest_NQR_line_MHz": 5.36}}}, "ground_state": {"method": "r²SCAN+U", "program": "dft", "energy_above_hull_meV_per_atom": 0, "magnetic_order": "ferromagnetic"}, "notes_on_the_results": {"notes": ["In 10²¹ V/m², Vzz comes out as +10.0 (asymmetry 0.32) at Pu. That isn't given as a value, since the f shell may be partly filled, and this calculation can't be relied on for which of its orbitals are filled.", "By Löwdin's projections, Cl's p orbital along the axis of Vzz holds 1.84 electrons, and the two across it 1.76 each on average. These counts move charge from anions to cations, so they compare only between sites with like neighbours, and to about 0.03 electron. In our tests an imbalance of under 0.2 electron followed the gradient poorly.", "The gradients are those of the magnetic state, whose order, uneven filling of the orbitals or slight distortion can give a site a gradient or an asymmetry that the structure's symmetry forbids. Where it makes a site's atoms differ, the largest is given. Vzz runs from −5.16 to −4.75 at Cl. An NQR line leaves out the hyperfine field of that order, which would split it.", "The remaining notes are on the crystal's structure and ground state.", "The ground state's moments on plutonium are the spins alone, without the orbital moments that spin–orbit coupling brings. The real moments on plutonium, and their order, may be quite different, or they may vanish.", "An order of the f orbitals strains the crystal by up to 0.6% and shifts atoms by up to 0.03 Å, which is averaged out in the structure that is given.", "The electrons with a U may settle in several states, and this is the lowest that a search found in this cell."]}, "run_times": {"this_property": ["r²SCAN+U single point with electric field gradients (8 atoms, 240 k-points, spin-polarised): 36 s on 16 vCPUs (AMD EPYC).", "r²SCAN+U single point (8 atoms, 240 k-points, spin-polarised): 35 s on 16 vCPUs (AMD EPYC).", "Together these used 19 vCPU-minutes."]}}